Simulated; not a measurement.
{"formula": "InTa3O9", "space_group": "Pnma", "property": "relaxed structure and formation energy", "method": {"name": "r²SCAN", "program": "dft", "known_error": "On oxides and halides in our tests, it missed measured formation enthalpies by 0.07 eV per atom and volumes by 1% on average. Its competing phases and elements may have used any of our builds. Put on one zero, their energies agreed within 0.13 meV per atom in nine of ten, but about one magnetic run in fifty ended in another state."}, "notes": ["The values with spin–orbit coupling rest on a further run, with no atom moved. All the others leave it out.", "The hull is built from a list of measured and predicted phases of these elements, in the same method. Most of those were relaxed by a learned potential and then loosely by DFT, which in a few left the potential's cell as it was.", "In our tests the cohesive energies of 22 transition metals missed by 0.4 eV per atom on average, and a compound carries its elements' errors in proportion.", "A label such as Ta1 counts that element's sites, in the structure's order.", "The formation energy is relative to tetragonal In, bcc Ta and O₂ molecules.", "The relaxed crystal is itself among the listed phases, one from the Materials Project.", "The gap in r²SCAN is typically 20 to 30% too narrow, by our tests."], "values": {"formation_energy_eV_per_atom": -2.788, "energy_above_hull_meV_per_atom": 91, "cohesive_energy_eV_per_atom": 6.78, "band_gap_eV": 2.82, "gap_is_direct": false, "least_direct_gap_eV": 3.0, "density_g_per_cm3": 9.02, "volume_Å3_per_atom": 11.35, "magnetic_order": "none", "formation_energy_with_spin_orbit_eV_per_atom": -2.783, "band_gap_with_spin_orbit_eV": 2.81, "least_direct_gap_with_spin_orbit_eV": 2.96, "dimensions_of_bonding": 3, "is_polar": false, "nearest_neighbours_Å": {"Ta–O": 1.9, "In–O": 2.23}, "neighbours": {"In": "9 O at 2.23 to 2.62 Å", "Ta1": "6 O (2 at 1.96 and 4 at 1.99 Å) [TaO₆ octahedron, angles 81 to 99°]", "Ta2": "7 O at 1.90 to 2.22 Å", "O1 and O3": "2 Ta at 1.99 to 2.00 Å (136 to 141° apart) and 1 In at 2.24 to 2.46 Å", "O2": "2 Ta at 1.90 Å (172° apart) and 1 In at 2.62 Å", "O4": "3 Ta (1 at 1.99, 1 at 2.04 and 1 at 2.12 Å)", "O5": "2 Ta at 1.97 and 2.05 Å (111° apart) and 1 In at 2.29 Å", "O6": "2 Ta at 1.96 and 2.22 Å and 2 In at 2.23 and 2.59 Å"}, "shortest_distances_of_other_pairs_Å": {"Ta–Ta": 3.26, "In–Ta": 3.31, "In–In": 3.92}, "lowest_mixture_of_other_formulas": [{"formula": "Ta2O5", "space_group": "C2/c", "share_of_atoms": 0.538, "formation_energy_eV_per_atom": -3.09, "structure_is_by_analogy": true}, {"formula": "InTaO4", "space_group": "P2/c", "share_of_atoms": 0.462, "formation_energy_eV_per_atom": -2.632, "structure_is_from": "the Materials Project"}], "energy_above_that_mixture_meV_per_atom": 91}, "structure": {"cell": {"a": 6.339, "b": 7.514, "c": 12.391}, "sites": [["In", "4c", 0.0558, 0.25, 0.4648], ["Ta", "4a", 0, 0, 0], ["Ta", "8d", 0.1963, 0.0025, 0.7121], ["O", "4c", 0.1457, 0.25, 0.6578], ["O", "4c", 0.2988, 0.25, 0.2011], ["O", "4c", 0.4096, 0.25, 0.4719], ["O", "8d", 0.0077, 0.0522, 0.8424], ["O", "8d", 0.1099, 0.0399, 0.3338], ["O", "8d", 0.2043, 0.5498, 0.5358]], "relaxed_in": "r²SCAN", "before_relaxation": {"source": "a calculated one from the Alexandria database", "space_group": "Pnma", "cell": {"a": 6.4, "b": 7.671, "c": 12.771}, "sites": [["In", "4c", 0.0499, 0.25, 0.4445], ["Ta", "4a", 0, 0, 0], ["Ta", "8d", 0.2116, 0.0033, 0.7136], ["O", "4c", 0.1758, 0.25, 0.6808], ["O", "4c", 0.2944, 0.25, 0.2074], ["O", "4c", 0.3959, 0.25, 0.479], ["O", "8d", 0.0186, 0.038, 0.8445], ["O", "8d", 0.0961, 0.0307, 0.3334], ["O", "8d", 0.2094, 0.5548, 0.5392]]}}, "notes_on_the_results": {"notes": ["DFT reaches this structure both by itself and after a learned potential has taken the relaxation's first steps. No distortion of lower symmetry was looked for, except any that an order of spins or orbitals brings, so the crystal may be unstable against one.", "Through its 9 O, In shares faces with 2 Ta, edges with 2 In and 4 Ta, and corners with 4 Ta. Through its 6 O, Ta1 shares edges with 2 In and 2 Ta, and corners with 2 In and 4 Ta (Ta–O–Ta 139 to 141°). Through its 7 O, Ta2 shares a face with 1 In, edges with 1 In and 3 Ta, and corners with 1 In and 3 Ta.", "Another structure of this formula, one from the Materials Project in space group P2_1/m, lies 36 meV per atom below the crystal. That structure has a formation energy of −2.824 eV per atom and 12.1 Å³ per atom, and is listed with 26 atoms in its primitive cell. On its own mesh of k-points, that structure's gap is 3.6 eV in r²SCAN.", "No moments survive from a start with parallel spins.", "The band gap is indirect, from Γ to a point near k = (0.47, 0, 0). The least direct gap lies at Γ. Here k is in the reciprocal axes of the conventional cell."]}, "run_times": {"relaxation_and_ground_state": ["The learned potential PET-MAD, first guess at the structure, which DFT may not use (52 atoms): 15 s on 4 vCPUs (AMD EPYC).", "r²SCAN single point, 3 runs (52 atoms): from 11 s (18 k-points, spin-polarised) to 18 s (90 k-points) on 16 vCPUs (AMD EPYC), summing to 42 s.", "r²SCAN single point (52 atoms, 12 k-points): 20 s on 4 vCPUs (AMD EPYC).", "r²SCAN relaxation, 2 runs (52 atoms): 14 s (18 k-points, 5 steps) and 15 s (12 k-points, 8 steps) on 16 vCPUs (AMD EPYC).", "r²SCAN single point with band energies, 2 runs (52 atoms, 18 k-points): 16 s (bands at 15 k-points) and 32 s (bands at 49 k-points) on 16 vCPUs (AMD EPYC).", "r²SCAN+SOC single point with band energies (52 atoms, 12 k-points, bands at 13 k-points): 40 s on 16 vCPUs (AMD EPYC).", "Together these used 45 vCPU-minutes."]}}